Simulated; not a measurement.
{"series": "on amorphous SiO₂ with 4.1 OH per nm²: a precursor of Si binds at O–H and loses H as H₂", "what_changes": "the rest of the precursor", "about": "These values are gathered from the members' own records, and the series may have further members that aren't given here. A pair of members is compared in the methods that have both. The methods disagree on it if two put it in opposite orders, each by more than any stated margin, and it's otherwise too close to tell if one is within that margin. Signs are counted likewise. A percentage is null where the mean size is within the margin. Agreement between methods doesn't show that they're right.", "quantities": [{"quantity": "the barrier from the lowest earlier minimum on the surface to the saddle, in eV", "methods_and_checks": [{"for": ["SiH(NMe₂)₃", "SiHCl₃", "SiHMe₃", "SiH₂(NEt₂)₂", "SiH₂I₂", "SiH₂Me₂", "SiH₃(NiPr₂)", "SiH₃Me", "Si₂H₆"], "about": "Plane-wave PAW DFT on slabs in VASP 6.6.1, with no zero-point terms. A learned potential proposed the structures, r²SCAN+rVV10 converged them, and any other method is a single point on those. This sort of step missed our check against measurements. Against 4 measured apparent activation energies, of silanes with silica's OH and of water with Al–CH₃, with zero-point terms added, r²SCAN+rVV10 was off by 0.27 eV on average (31% of their mean size), and too low in 2. On the same structures the error was 0.26 eV (30%) in HSE06-D3(BJ), 0.28 eV (33%) in rev-vdW-DF2, 0.48 eV (56%) in RPBE. Of 5 differences over 0.3 eV between those cases, r²SCAN+rVV10 had the right sign in 3, and was off by 0.45 eV (55%) on average. One reference was measured in supercritical CO₂, and one is our slope through two measured rates. No barrier of a metal precursor, or on a nitride, was checked. As a rough test of energies, one molecule's ligand exchanges in r²SCAN+rVV10 released this share of a whole cycle's measured heat, which includes the film's condensation: 72% for Al₂O₃. These checks, and any counts of repeated searches, are from calculations in our DFT code, another code. On our DFT code's structures for 81 cases, VASP's barriers and energies differed from that code's by a mean 0.016 eV in r²SCAN+rVV10 (1.4% of their mean size), by 0.009 eV or less in HSE06-D3(BJ) and RPBE (under 1%), and by 0.031 eV in rev-vdW-DF2 (3%). In the 38 quickest of 64 cases that were repeated whole, r²SCAN+rVV10's values differed by a median 0.013 eV (1%). But three of those searches ended with another path or site, and had values up to fourfold, or 1.5 eV, apart. RPBE has no dispersion term, so can put a state that dispersion binds, as it does a large adsorbed molecule, far too high. The methods' agreement is therefore also counted without it. A value “on a cluster” is a hybrid's on the slab, corrected to the named method on a cluster that is cut from it, and so isn't independent of that hybrid's."}, {"for": ["SiH₂(NHtBu)₂"], "about": "Plane-wave PAW DFT on slabs in VASP 6.6.1, with no zero-point terms. A learned potential proposed the structures, r²SCAN+rVV10 converged them, and any other method is a single point on those. This sort of step missed our check against measurements. Against 4 measured apparent activation energies, of silanes with silica's OH and of water with Al–CH₃, with zero-point terms added, r²SCAN+rVV10 was off by 0.27 eV on average (31% of their mean size), and too low in 2. On the same structures the error was 0.26 eV (30%) in HSE06-D3(BJ), 0.28 eV (33%) in rev-vdW-DF2, 0.48 eV (56%) in RPBE. Of 5 differences over 0.3 eV between those cases, r²SCAN+rVV10 had the right sign in 3, and was off by 0.45 eV (55%) on average. One reference was measured in supercritical CO₂, and one is our slope through two measured rates. No barrier of a metal precursor, or on a nitride, was checked. As a rough test of energies, one molecule's ligand exchanges in r²SCAN+rVV10 released this share of a whole cycle's measured heat, which includes the film's condensation: 72% for Al₂O₃. These checks, and any counts of repeated searches, are from calculations in our DFT code, another code. On our DFT code's structures for 81 cases, VASP's barriers and energies differed from that code's by a mean 0.016 eV in r²SCAN+rVV10 (1.4% of their mean size), by 0.009 eV or less in HSE06-D3(BJ) and RPBE (under 1%), and by 0.031 eV in rev-vdW-DF2 (3%). In the 38 quickest of 64 cases that were repeated whole, r²SCAN+rVV10's values differed by a median 0.013 eV (1%). But three of those searches ended with another path or site, and had values up to fourfold, or 1.5 eV, apart. RPBE has no dispersion term, so can put a state that dispersion binds, as it does a large adsorbed molecule, far too high. The methods' agreement is therefore also counted without it."}], "members": [{"member": "SiH(NMe₂)₃", "note": "Its own record lists a doubt. It lies at whichever site of one amorphous patch its own search chose, so a difference from another member can be that of their sites.", "r²SCAN+rVV10": 1.75, "HSE06-D3(BJ)": 1.87, "rev-vdW-DF2": 1.69, "RPBE": 1.81, "ωB97M-V on a cluster": 1.86}, {"member": "SiHCl₃", "note": "It lies at whichever site of one amorphous patch its own search chose, so a difference from another member can be that of their sites.", "r²SCAN+rVV10": 1.23, "CCSD(T) on a cluster": 1.49, "HSE06-D3(BJ)": 1.37, "rev-vdW-DF2": 1.25, "RPBE": 1.18, "ωB97M-V on a cluster": 1.44}, {"member": "SiHMe₃", "note": "Its own record lists a doubt. It lies at whichever site of one amorphous patch its own search chose, so a difference from another member can be that of their sites.", "r²SCAN+rVV10": 1.66, "CCSD(T) on a cluster": 1.9, "HSE06-D3(BJ)": 1.8, "rev-vdW-DF2": 1.58, "RPBE": 1.71, "ωB97M-V on a cluster": 1.81}, {"member": "SiH₂(NEt₂)₂", "note": "It lies at whichever site of one amorphous patch its own search chose, so a difference from another member can be that of their sites.", "r²SCAN+rVV10": 1.41, "HSE06-D3(BJ)": 1.46, "rev-vdW-DF2": 1.37, "RPBE": 1.5, "ωB97M-V on a cluster": 1.54}, {"member": "SiH₂(NHtBu)₂", "note": "It lies at whichever site of one amorphous patch its own search chose, so a difference from another member can be that of their sites.", "r²SCAN+rVV10": 1.62, "HSE06-D3(BJ)": 1.66, "rev-vdW-DF2": 1.52, "RPBE": 1.46}, {"member": "SiH₂I₂", "note": "Its own record lists a doubt. It lies at whichever site of one amorphous patch its own search chose, so a difference from another member can be that of their sites.", "r²SCAN+rVV10": 1.29, "CCSD(T) on a cluster": 1.67, "HSE06-D3(BJ)": 1.46, "rev-vdW-DF2": 1.33, "RPBE": 1.4, "ωB97M-V on a cluster": 1.66}, {"member": "SiH₂Me₂", "note": "It lies at whichever site of one amorphous patch its own search chose, so a difference from another member can be that of their sites.", "r²SCAN+rVV10": 1.54, "CCSD(T) on a cluster": 1.88, "HSE06-D3(BJ)": 1.68, "rev-vdW-DF2": 1.49, "RPBE": 1.65, "ωB97M-V on a cluster": 1.82}, {"member": "SiH₃(NiPr₂)", "note": "Its own record lists a doubt. It lies at whichever site of one amorphous patch its own search chose, so a difference from another member can be that of their sites.", "r²SCAN+rVV10": 1.65, "CCSD(T) on a cluster": 1.81, "HSE06-D3(BJ)": 1.65, "rev-vdW-DF2": 1.53, "RPBE": 1.42, "ωB97M-V on a cluster": 1.74}, {"member": "SiH₃Me", "note": "It lies at whichever site of one amorphous patch its own search chose, so a difference from another member can be that of their sites.", "r²SCAN+rVV10": 1.51, "CCSD(T) on a cluster": 1.86, "HSE06-D3(BJ)": 1.65, "rev-vdW-DF2": 1.48, "RPBE": 1.68, "ωB97M-V on a cluster": 1.81}, {"member": "Si₂H₆", "note": "It lies at whichever site of one amorphous patch its own search chose, so a difference from another member can be that of their sites.", "r²SCAN+rVV10": 1.57, "CCSD(T) on a cluster": 1.9, "HSE06-D3(BJ)": 1.68, "rev-vdW-DF2": 1.54, "RPBE": 1.83, "ωB97M-V on a cluster": 1.84}], "agreement": {"margin": 0.03, "all methods but RPBE and ωB97M-V on a cluster and CCSD(T) on a cluster": {"on_each_member's_sign": {"agree": 10, "disagree": 0}, "on_each_pair's_order": {"agree": 33, "disagree": 0, "too_close_to_tell": 12}}, "all methods": {"on_each_member's_sign": {"agree": 10, "disagree": 0}, "on_each_pair's_order": {"agree": 26, "disagree": 10, "too_close_to_tell": 9}}, "HSE06-D3(BJ) against r²SCAN+rVV10": {"on_each_member's_sign": {"agree": 10, "disagree": 0}, "on_each_pair's_order": {"agree": 33, "disagree": 0, "too_close_to_tell": 12}, "mean_difference": 0.105, "mean_absolute_difference_as_percent_of_the_mean_size": 6.9, "mean_absolute_difference_in_changes_between_members_as_percent_of_their_mean_size": 31.6}, "rev-vdW-DF2 against r²SCAN+rVV10": {"on_each_member's_sign": {"agree": 10, "disagree": 0}, "on_each_pair's_order": {"agree": 38, "disagree": 0, "too_close_to_tell": 7}, "mean_difference": -0.045, "mean_absolute_difference_as_percent_of_the_mean_size": 3.7, "mean_absolute_difference_in_changes_between_members_as_percent_of_their_mean_size": 29.8}, "RPBE against r²SCAN+rVV10": {"on_each_member's_sign": {"agree": 10, "disagree": 0}, "on_each_pair's_order": {"agree": 29, "disagree": 9, "too_close_to_tell": 7}, "mean_difference": 0.041, "mean_absolute_difference_as_percent_of_the_mean_size": 8.5, "mean_absolute_difference_in_changes_between_members_as_percent_of_their_mean_size": 87.5}, "ωB97M-V on a cluster against r²SCAN+rVV10": {"on_each_member's_sign": {"agree": 9, "disagree": 0}, "on_each_pair's_order": {"agree": 24, "disagree": 4, "too_close_to_tell": 8}, "mean_difference": 0.212, "mean_absolute_difference_as_percent_of_the_mean_size": 14.0, "mean_absolute_difference_in_changes_between_members_as_percent_of_their_mean_size": 56.6}, "CCSD(T) on a cluster against r²SCAN+rVV10": {"on_each_member's_sign": {"agree": 7, "disagree": 0}, "on_each_pair's_order": {"agree": 13, "disagree": 3, "too_close_to_tell": 5}, "mean_difference": 0.294, "mean_absolute_difference_as_percent_of_the_mean_size": 19.7, "mean_absolute_difference_in_changes_between_members_as_percent_of_their_mean_size": 46.4}}}, {"quantity": "the largest rise on the whole way from the reactants to the products, any desorption included, in eV", "methods_and_checks": [{"for": ["SiH(NMe₂)₃", "SiHCl₃", "SiHMe₃", "SiH₂(NEt₂)₂", "SiH₂I₂", "SiH₂Me₂", "SiH₃(NiPr₂)", "SiH₃Me", "Si₂H₆"], "about": "Plane-wave PAW DFT on slabs in VASP 6.6.1, with no zero-point terms. A learned potential proposed the structures, r²SCAN+rVV10 converged them, and any other method is a single point on those. This sort of step missed our check against measurements. Against 4 measured apparent activation energies, of silanes with silica's OH and of water with Al–CH₃, with zero-point terms added, r²SCAN+rVV10 was off by 0.27 eV on average (31% of their mean size), and too low in 2. On the same structures the error was 0.26 eV (30%) in HSE06-D3(BJ), 0.28 eV (33%) in rev-vdW-DF2, 0.48 eV (56%) in RPBE. Of 5 differences over 0.3 eV between those cases, r²SCAN+rVV10 had the right sign in 3, and was off by 0.45 eV (55%) on average. One reference was measured in supercritical CO₂, and one is our slope through two measured rates. No barrier of a metal precursor, or on a nitride, was checked. As a rough test of energies, one molecule's ligand exchanges in r²SCAN+rVV10 released this share of a whole cycle's measured heat, which includes the film's condensation: 72% for Al₂O₃. These checks, and any counts of repeated searches, are from calculations in our DFT code, another code. On our DFT code's structures for 81 cases, VASP's barriers and energies differed from that code's by a mean 0.016 eV in r²SCAN+rVV10 (1.4% of their mean size), by 0.009 eV or less in HSE06-D3(BJ) and RPBE (under 1%), and by 0.031 eV in rev-vdW-DF2 (3%). In the 38 quickest of 64 cases that were repeated whole, r²SCAN+rVV10's values differed by a median 0.013 eV (1%). But three of those searches ended with another path or site, and had values up to fourfold, or 1.5 eV, apart. RPBE has no dispersion term, so can put a state that dispersion binds, as it does a large adsorbed molecule, far too high. The methods' agreement is therefore also counted without it. A value “on a cluster” is a hybrid's on the slab, corrected to the named method on a cluster that is cut from it, and so isn't independent of that hybrid's."}, {"for": ["SiH₂(NHtBu)₂"], "about": "Plane-wave PAW DFT on slabs in VASP 6.6.1, with no zero-point terms. A learned potential proposed the structures, r²SCAN+rVV10 converged them, and any other method is a single point on those. This sort of step missed our check against measurements. Against 4 measured apparent activation energies, of silanes with silica's OH and of water with Al–CH₃, with zero-point terms added, r²SCAN+rVV10 was off by 0.27 eV on average (31% of their mean size), and too low in 2. On the same structures the error was 0.26 eV (30%) in HSE06-D3(BJ), 0.28 eV (33%) in rev-vdW-DF2, 0.48 eV (56%) in RPBE. Of 5 differences over 0.3 eV between those cases, r²SCAN+rVV10 had the right sign in 3, and was off by 0.45 eV (55%) on average. One reference was measured in supercritical CO₂, and one is our slope through two measured rates. No barrier of a metal precursor, or on a nitride, was checked. As a rough test of energies, one molecule's ligand exchanges in r²SCAN+rVV10 released this share of a whole cycle's measured heat, which includes the film's condensation: 72% for Al₂O₃. These checks, and any counts of repeated searches, are from calculations in our DFT code, another code. On our DFT code's structures for 81 cases, VASP's barriers and energies differed from that code's by a mean 0.016 eV in r²SCAN+rVV10 (1.4% of their mean size), by 0.009 eV or less in HSE06-D3(BJ) and RPBE (under 1%), and by 0.031 eV in rev-vdW-DF2 (3%). In the 38 quickest of 64 cases that were repeated whole, r²SCAN+rVV10's values differed by a median 0.013 eV (1%). But three of those searches ended with another path or site, and had values up to fourfold, or 1.5 eV, apart. RPBE has no dispersion term, so can put a state that dispersion binds, as it does a large adsorbed molecule, far too high. The methods' agreement is therefore also counted without it."}], "members": [{"member": "SiH(NMe₂)₃", "note": "Its own record lists a doubt. It lies at whichever site of one amorphous patch its own search chose, so a difference from another member can be that of their sites.", "r²SCAN+rVV10": 1.75, "HSE06-D3(BJ)": 1.87, "rev-vdW-DF2": 1.69, "RPBE": 1.98, "ωB97M-V on a cluster": 1.86}, {"member": "SiHCl₃", "note": "It lies at whichever site of one amorphous patch its own search chose, so a difference from another member can be that of their sites.", "r²SCAN+rVV10": 1.23, "CCSD(T) on a cluster": 1.49, "HSE06-D3(BJ)": 1.37, "rev-vdW-DF2": 1.25, "RPBE": 1.42, "ωB97M-V on a cluster": 1.44}, {"member": "SiHMe₃", "note": "Its own record lists a doubt. It lies at whichever site of one amorphous patch its own search chose, so a difference from another member can be that of their sites.", "r²SCAN+rVV10": 1.66, "CCSD(T) on a cluster": 1.9, "HSE06-D3(BJ)": 1.8, "rev-vdW-DF2": 1.58, "RPBE": 1.86, "ωB97M-V on a cluster": 1.81}, {"member": "SiH₂(NEt₂)₂", "note": "It lies at whichever site of one amorphous patch its own search chose, so a difference from another member can be that of their sites.", "r²SCAN+rVV10": 1.41, "HSE06-D3(BJ)": 1.46, "rev-vdW-DF2": 1.37, "RPBE": 1.73, "ωB97M-V on a cluster": 1.54}, {"member": "SiH₂(NHtBu)₂", "note": "It lies at whichever site of one amorphous patch its own search chose, so a difference from another member can be that of their sites.", "r²SCAN+rVV10": 1.62, "HSE06-D3(BJ)": 1.66, "rev-vdW-DF2": 1.52, "RPBE": 1.63}, {"member": "SiH₂I₂", "note": "Its own record lists a doubt. It lies at whichever site of one amorphous patch its own search chose, so a difference from another member can be that of their sites.", "r²SCAN+rVV10": 1.29, "CCSD(T) on a cluster": 1.67, "HSE06-D3(BJ)": 1.46, "rev-vdW-DF2": 1.33, "RPBE": 1.6, "ωB97M-V on a cluster": 1.66}, {"member": "SiH₂Me₂", "note": "It lies at whichever site of one amorphous patch its own search chose, so a difference from another member can be that of their sites.", "r²SCAN+rVV10": 1.54, "CCSD(T) on a cluster": 1.88, "HSE06-D3(BJ)": 1.68, "rev-vdW-DF2": 1.49, "RPBE": 1.8, "ωB97M-V on a cluster": 1.82}, {"member": "SiH₃(NiPr₂)", "note": "Its own record lists a doubt. It lies at whichever site of one amorphous patch its own search chose, so a difference from another member can be that of their sites.", "r²SCAN+rVV10": 1.65, "CCSD(T) on a cluster": 1.81, "HSE06-D3(BJ)": 1.65, "rev-vdW-DF2": 1.53, "RPBE": 1.71, "ωB97M-V on a cluster": 1.74}, {"member": "SiH₃Me", "note": "It lies at whichever site of one amorphous patch its own search chose, so a difference from another member can be that of their sites.", "r²SCAN+rVV10": 1.51, "CCSD(T) on a cluster": 1.86, "HSE06-D3(BJ)": 1.65, "rev-vdW-DF2": 1.48, "RPBE": 1.81, "ωB97M-V on a cluster": 1.81}, {"member": "Si₂H₆", "note": "It lies at whichever site of one amorphous patch its own search chose, so a difference from another member can be that of their sites.", "r²SCAN+rVV10": 1.57, "CCSD(T) on a cluster": 1.9, "HSE06-D3(BJ)": 1.68, "rev-vdW-DF2": 1.54, "RPBE": 2.01, "ωB97M-V on a cluster": 1.84}], "agreement": {"margin": 0.03, "all methods but RPBE and ωB97M-V on a cluster and CCSD(T) on a cluster": {"on_each_member's_sign": {"agree": 10, "disagree": 0}, "on_each_pair's_order": {"agree": 33, "disagree": 0, "too_close_to_tell": 12}}, "all methods": {"on_each_member's_sign": {"agree": 10, "disagree": 0}, "on_each_pair's_order": {"agree": 26, "disagree": 9, "too_close_to_tell": 10}}, "HSE06-D3(BJ) against r²SCAN+rVV10": {"on_each_member's_sign": {"agree": 10, "disagree": 0}, "on_each_pair's_order": {"agree": 33, "disagree": 0, "too_close_to_tell": 12}, "mean_difference": 0.105, "mean_absolute_difference_as_percent_of_the_mean_size": 6.9, "mean_absolute_difference_in_changes_between_members_as_percent_of_their_mean_size": 31.6}, "rev-vdW-DF2 against r²SCAN+rVV10": {"on_each_member's_sign": {"agree": 10, "disagree": 0}, "on_each_pair's_order": {"agree": 38, "disagree": 0, "too_close_to_tell": 7}, "mean_difference": -0.045, "mean_absolute_difference_as_percent_of_the_mean_size": 3.7, "mean_absolute_difference_in_changes_between_members_as_percent_of_their_mean_size": 29.8}, "RPBE against r²SCAN+rVV10": {"on_each_member's_sign": {"agree": 10, "disagree": 0}, "on_each_pair's_order": {"agree": 30, "disagree": 8, "too_close_to_tell": 7}, "mean_difference": 0.232, "mean_absolute_difference_as_percent_of_the_mean_size": 15.2, "mean_absolute_difference_in_changes_between_members_as_percent_of_their_mean_size": 75.0}, "ωB97M-V on a cluster against r²SCAN+rVV10": {"on_each_member's_sign": {"agree": 9, "disagree": 0}, "on_each_pair's_order": {"agree": 24, "disagree": 4, "too_close_to_tell": 8}, "mean_difference": 0.212, "mean_absolute_difference_as_percent_of_the_mean_size": 14.0, "mean_absolute_difference_in_changes_between_members_as_percent_of_their_mean_size": 56.6}, "CCSD(T) on a cluster against r²SCAN+rVV10": {"on_each_member's_sign": {"agree": 7, "disagree": 0}, "on_each_pair's_order": {"agree": 13, "disagree": 3, "too_close_to_tell": 5}, "mean_difference": 0.294, "mean_absolute_difference_as_percent_of_the_mean_size": 19.7, "mean_absolute_difference_in_changes_between_members_as_percent_of_their_mean_size": 46.4}}}, {"quantity": "the saddle's energy from the gas, in eV", "methods_and_checks": [{"for": ["SiH(NMe₂)₃", "SiHCl₃", "SiHMe₃", "SiH₂(NEt₂)₂", "SiH₂I₂", "SiH₂Me₂", "SiH₃(NiPr₂)", "SiH₃Me", "Si₂H₆"], "about": "Plane-wave PAW DFT on slabs in VASP 6.6.1, with no zero-point terms. A learned potential proposed the structures, r²SCAN+rVV10 converged them, and any other method is a single point on those. This sort of step missed our check against measurements. Against 4 measured apparent activation energies, of silanes with silica's OH and of water with Al–CH₃, with zero-point terms added, r²SCAN+rVV10 was off by 0.27 eV on average (31% of their mean size), and too low in 2. On the same structures the error was 0.26 eV (30%) in HSE06-D3(BJ), 0.28 eV (33%) in rev-vdW-DF2, 0.48 eV (56%) in RPBE. Of 5 differences over 0.3 eV between those cases, r²SCAN+rVV10 had the right sign in 3, and was off by 0.45 eV (55%) on average. One reference was measured in supercritical CO₂, and one is our slope through two measured rates. No barrier of a metal precursor, or on a nitride, was checked. As a rough test of energies, one molecule's ligand exchanges in r²SCAN+rVV10 released this share of a whole cycle's measured heat, which includes the film's condensation: 72% for Al₂O₃. These checks, and any counts of repeated searches, are from calculations in our DFT code, another code. On our DFT code's structures for 81 cases, VASP's barriers and energies differed from that code's by a mean 0.016 eV in r²SCAN+rVV10 (1.4% of their mean size), by 0.009 eV or less in HSE06-D3(BJ) and RPBE (under 1%), and by 0.031 eV in rev-vdW-DF2 (3%). In the 38 quickest of 64 cases that were repeated whole, r²SCAN+rVV10's values differed by a median 0.013 eV (1%). But three of those searches ended with another path or site, and had values up to fourfold, or 1.5 eV, apart. RPBE has no dispersion term, so can put a state that dispersion binds, as it does a large adsorbed molecule, far too high. The methods' agreement is therefore also counted without it. A value “on a cluster” is a hybrid's on the slab, corrected to the named method on a cluster that is cut from it, and so isn't independent of that hybrid's."}, {"for": ["SiH₂(NHtBu)₂"], "about": "Plane-wave PAW DFT on slabs in VASP 6.6.1, with no zero-point terms. A learned potential proposed the structures, r²SCAN+rVV10 converged them, and any other method is a single point on those. This sort of step missed our check against measurements. Against 4 measured apparent activation energies, of silanes with silica's OH and of water with Al–CH₃, with zero-point terms added, r²SCAN+rVV10 was off by 0.27 eV on average (31% of their mean size), and too low in 2. On the same structures the error was 0.26 eV (30%) in HSE06-D3(BJ), 0.28 eV (33%) in rev-vdW-DF2, 0.48 eV (56%) in RPBE. Of 5 differences over 0.3 eV between those cases, r²SCAN+rVV10 had the right sign in 3, and was off by 0.45 eV (55%) on average. One reference was measured in supercritical CO₂, and one is our slope through two measured rates. No barrier of a metal precursor, or on a nitride, was checked. As a rough test of energies, one molecule's ligand exchanges in r²SCAN+rVV10 released this share of a whole cycle's measured heat, which includes the film's condensation: 72% for Al₂O₃. These checks, and any counts of repeated searches, are from calculations in our DFT code, another code. On our DFT code's structures for 81 cases, VASP's barriers and energies differed from that code's by a mean 0.016 eV in r²SCAN+rVV10 (1.4% of their mean size), by 0.009 eV or less in HSE06-D3(BJ) and RPBE (under 1%), and by 0.031 eV in rev-vdW-DF2 (3%). In the 38 quickest of 64 cases that were repeated whole, r²SCAN+rVV10's values differed by a median 0.013 eV (1%). But three of those searches ended with another path or site, and had values up to fourfold, or 1.5 eV, apart. RPBE has no dispersion term, so can put a state that dispersion binds, as it does a large adsorbed molecule, far too high. The methods' agreement is therefore also counted without it."}], "members": [{"member": "SiH(NMe₂)₃", "note": "Its own record lists a doubt. It lies at whichever site of one amorphous patch its own search chose, so a difference from another member can be that of their sites.", "r²SCAN+rVV10": 0.46, "HSE06-D3(BJ)": 0.53, "rev-vdW-DF2": 0.43, "RPBE": 1.98, "ωB97M-V on a cluster": 0.54}, {"member": "SiHCl₃", "note": "It lies at whichever site of one amorphous patch its own search chose, so a difference from another member can be that of their sites.", "r²SCAN+rVV10": 0.59, "CCSD(T) on a cluster": 0.76, "HSE06-D3(BJ)": 0.58, "rev-vdW-DF2": 0.62, "RPBE": 1.42, "ωB97M-V on a cluster": 0.68}, {"member": "SiHMe₃", "note": "Its own record lists a doubt. It lies at whichever site of one amorphous patch its own search chose, so a difference from another member can be that of their sites.", "r²SCAN+rVV10": 1.0, "CCSD(T) on a cluster": 1.15, "HSE06-D3(BJ)": 1.01, "rev-vdW-DF2": 0.91, "RPBE": 1.86, "ωB97M-V on a cluster": 1.05}, {"member": "SiH₂(NEt₂)₂", "note": "It lies at whichever site of one amorphous patch its own search chose, so a difference from another member can be that of their sites.", "r²SCAN+rVV10": 0.19, "HSE06-D3(BJ)": 0.18, "rev-vdW-DF2": 0.18, "RPBE": 1.73, "ωB97M-V on a cluster": 0.24}, {"member": "SiH₂(NHtBu)₂", "note": "It lies at whichever site of one amorphous patch its own search chose, so a difference from another member can be that of their sites.", "r²SCAN+rVV10": 0.3, "HSE06-D3(BJ)": 0.3, "rev-vdW-DF2": 0.23, "RPBE": 1.63}, {"member": "SiH₂I₂", "note": "Its own record lists a doubt. It lies at whichever site of one amorphous patch its own search chose, so a difference from another member can be that of their sites.", "r²SCAN+rVV10": 0.59, "CCSD(T) on a cluster": 0.77, "HSE06-D3(BJ)": 0.5, "rev-vdW-DF2": 0.59, "RPBE": 1.6, "ωB97M-V on a cluster": 0.72}, {"member": "SiH₂Me₂", "note": "It lies at whichever site of one amorphous patch its own search chose, so a difference from another member can be that of their sites.", "r²SCAN+rVV10": 0.93, "CCSD(T) on a cluster": 1.19, "HSE06-D3(BJ)": 0.96, "rev-vdW-DF2": 0.88, "RPBE": 1.8, "ωB97M-V on a cluster": 1.13}, {"member": "SiH₃(NiPr₂)", "note": "Its own record lists a doubt. It lies at whichever site of one amorphous patch its own search chose, so a difference from another member can be that of their sites.", "r²SCAN+rVV10": 0.5, "CCSD(T) on a cluster": 0.62, "HSE06-D3(BJ)": 0.49, "rev-vdW-DF2": 0.4, "RPBE": 1.71, "ωB97M-V on a cluster": 0.56}, {"member": "SiH₃Me", "note": "It lies at whichever site of one amorphous patch its own search chose, so a difference from another member can be that of their sites.", "r²SCAN+rVV10": 1.02, "CCSD(T) on a cluster": 1.3, "HSE06-D3(BJ)": 1.06, "rev-vdW-DF2": 0.98, "RPBE": 1.81, "ωB97M-V on a cluster": 1.24}, {"member": "Si₂H₆", "note": "It lies at whichever site of one amorphous patch its own search chose, so a difference from another member can be that of their sites.", "r²SCAN+rVV10": 1.05, "CCSD(T) on a cluster": 1.28, "HSE06-D3(BJ)": 1.01, "rev-vdW-DF2": 0.99, "RPBE": 2.01, "ωB97M-V on a cluster": 1.21}], "agreement": {"margin": 0.03, "all methods but RPBE and ωB97M-V on a cluster and CCSD(T) on a cluster": {"on_each_member's_sign": {"agree": 10, "disagree": 0}, "on_each_pair's_order": {"agree": 37, "disagree": 1, "too_close_to_tell": 7}}, "all methods": {"on_each_member's_sign": {"agree": 10, "disagree": 0}, "on_each_pair's_order": {"agree": 24, "disagree": 16, "too_close_to_tell": 5}}, "HSE06-D3(BJ) against r²SCAN+rVV10": {"on_each_member's_sign": {"agree": 10, "disagree": 0}, "on_each_pair's_order": {"agree": 38, "disagree": 1, "too_close_to_tell": 6}, "mean_difference": -0.001, "mean_absolute_difference_as_percent_of_the_mean_size": 4.7, "mean_absolute_difference_in_changes_between_members_as_percent_of_their_mean_size": 13.5}, "rev-vdW-DF2 against r²SCAN+rVV10": {"on_each_member's_sign": {"agree": 10, "disagree": 0}, "on_each_pair's_order": {"agree": 40, "disagree": 0, "too_close_to_tell": 5}, "mean_difference": -0.042, "mean_absolute_difference_as_percent_of_the_mean_size": 7.2, "mean_absolute_difference_in_changes_between_members_as_percent_of_their_mean_size": 13.1}, "RPBE against r²SCAN+rVV10": {"on_each_member's_sign": {"agree": 10, "disagree": 0}, "on_each_pair's_order": {"agree": 26, "disagree": 12, "too_close_to_tell": 7}, "mean_difference": 1.09, "mean_absolute_difference_as_percent_of_the_mean_size": 164.7, "mean_absolute_difference_in_changes_between_members_as_percent_of_their_mean_size": 89.4}, "ωB97M-V on a cluster against r²SCAN+rVV10": {"on_each_member's_sign": {"agree": 9, "disagree": 0}, "on_each_pair's_order": {"agree": 31, "disagree": 1, "too_close_to_tell": 4}, "mean_difference": 0.116, "mean_absolute_difference_as_percent_of_the_mean_size": 16.4, "mean_absolute_difference_in_changes_between_members_as_percent_of_their_mean_size": 21.4}, "CCSD(T) on a cluster against r²SCAN+rVV10": {"on_each_member's_sign": {"agree": 7, "disagree": 0}, "on_each_pair's_order": {"agree": 17, "disagree": 1, "too_close_to_tell": 3}, "mean_difference": 0.199, "mean_absolute_difference_as_percent_of_the_mean_size": 24.5, "mean_absolute_difference_in_changes_between_members_as_percent_of_their_mean_size": 26.0}}}, {"quantity": "the adsorption energy, in eV", "methods_and_checks": [{"for": ["SiH(NMe₂)₃", "SiHCl₃", "SiHMe₃", "SiH₂(NEt₂)₂", "SiH₂I₂", "SiH₂Me₂", "SiH₃(NiPr₂)", "SiH₃Me", "Si₂H₆"], "about": "Plane-wave PAW DFT on slabs in VASP 6.6.1, with no zero-point terms. A learned potential proposed the structures, r²SCAN+rVV10 converged them, and any other method is a single point on those. This sort of step missed our check against measurements. Against 4 measured apparent activation energies, of silanes with silica's OH and of water with Al–CH₃, with zero-point terms added, r²SCAN+rVV10 was off by 0.27 eV on average (31% of their mean size), and too low in 2. On the same structures the error was 0.26 eV (30%) in HSE06-D3(BJ), 0.28 eV (33%) in rev-vdW-DF2, 0.48 eV (56%) in RPBE. Of 5 differences over 0.3 eV between those cases, r²SCAN+rVV10 had the right sign in 3, and was off by 0.45 eV (55%) on average. One reference was measured in supercritical CO₂, and one is our slope through two measured rates. No barrier of a metal precursor, or on a nitride, was checked. As a rough test of energies, one molecule's ligand exchanges in r²SCAN+rVV10 released this share of a whole cycle's measured heat, which includes the film's condensation: 72% for Al₂O₃. These checks, and any counts of repeated searches, are from calculations in our DFT code, another code. On our DFT code's structures for 81 cases, VASP's barriers and energies differed from that code's by a mean 0.016 eV in r²SCAN+rVV10 (1.4% of their mean size), by 0.009 eV or less in HSE06-D3(BJ) and RPBE (under 1%), and by 0.031 eV in rev-vdW-DF2 (3%). In the 38 quickest of 64 cases that were repeated whole, r²SCAN+rVV10's values differed by a median 0.013 eV (1%). But three of those searches ended with another path or site, and had values up to fourfold, or 1.5 eV, apart. RPBE has no dispersion term, so can put a state that dispersion binds, as it does a large adsorbed molecule, far too high. The methods' agreement is therefore also counted without it. A value “on a cluster” is a hybrid's on the slab, corrected to the named method on a cluster that is cut from it, and so isn't independent of that hybrid's."}, {"for": ["SiH₂(NHtBu)₂"], "about": "Plane-wave PAW DFT on slabs in VASP 6.6.1, with no zero-point terms. A learned potential proposed the structures, r²SCAN+rVV10 converged them, and any other method is a single point on those. This sort of step missed our check against measurements. Against 4 measured apparent activation energies, of silanes with silica's OH and of water with Al–CH₃, with zero-point terms added, r²SCAN+rVV10 was off by 0.27 eV on average (31% of their mean size), and too low in 2. On the same structures the error was 0.26 eV (30%) in HSE06-D3(BJ), 0.28 eV (33%) in rev-vdW-DF2, 0.48 eV (56%) in RPBE. Of 5 differences over 0.3 eV between those cases, r²SCAN+rVV10 had the right sign in 3, and was off by 0.45 eV (55%) on average. One reference was measured in supercritical CO₂, and one is our slope through two measured rates. No barrier of a metal precursor, or on a nitride, was checked. As a rough test of energies, one molecule's ligand exchanges in r²SCAN+rVV10 released this share of a whole cycle's measured heat, which includes the film's condensation: 72% for Al₂O₃. These checks, and any counts of repeated searches, are from calculations in our DFT code, another code. On our DFT code's structures for 81 cases, VASP's barriers and energies differed from that code's by a mean 0.016 eV in r²SCAN+rVV10 (1.4% of their mean size), by 0.009 eV or less in HSE06-D3(BJ) and RPBE (under 1%), and by 0.031 eV in rev-vdW-DF2 (3%). In the 38 quickest of 64 cases that were repeated whole, r²SCAN+rVV10's values differed by a median 0.013 eV (1%). But three of those searches ended with another path or site, and had values up to fourfold, or 1.5 eV, apart. RPBE has no dispersion term, so can put a state that dispersion binds, as it does a large adsorbed molecule, far too high. The methods' agreement is therefore also counted without it."}], "members": [{"member": "SiH(NMe₂)₃", "note": "Its own record lists a doubt. It lies at whichever site of one amorphous patch its own search chose, so a difference from another member can be that of their sites.", "r²SCAN+rVV10": -1.29, "HSE06-D3(BJ)": -1.34, "rev-vdW-DF2": -1.26, "RPBE": 0.17, "ωB97M-V on a cluster": -1.32}, {"member": "SiHCl₃", "note": "It lies at whichever site of one amorphous patch its own search chose, so a difference from another member can be that of their sites.", "r²SCAN+rVV10": -0.63, "CCSD(T) on a cluster": -0.73, "HSE06-D3(BJ)": -0.78, "rev-vdW-DF2": -0.63, "RPBE": 0.24, "ωB97M-V on a cluster": -0.75}, {"member": "SiHMe₃", "note": "Its own record lists a doubt. It lies at whichever site of one amorphous patch its own search chose, so a difference from another member can be that of their sites.", "r²SCAN+rVV10": -0.66, "CCSD(T) on a cluster": -0.75, "HSE06-D3(BJ)": -0.79, "rev-vdW-DF2": -0.67, "RPBE": 0.14, "ωB97M-V on a cluster": -0.76}, {"member": "SiH₂(NEt₂)₂", "note": "It lies at whichever site of one amorphous patch its own search chose, so a difference from another member can be that of their sites.", "r²SCAN+rVV10": -1.21, "HSE06-D3(BJ)": -1.28, "rev-vdW-DF2": -1.18, "RPBE": 0.23, "ωB97M-V on a cluster": -1.29}, {"member": "SiH₂(NHtBu)₂", "note": "It lies at whichever site of one amorphous patch its own search chose, so a difference from another member can be that of their sites.", "r²SCAN+rVV10": -1.32, "HSE06-D3(BJ)": -1.36, "rev-vdW-DF2": -1.29, "RPBE": 0.16}, {"member": "SiH₂I₂", "note": "Its own record lists a doubt. It lies at whichever site of one amorphous patch its own search chose, so a difference from another member can be that of their sites.", "r²SCAN+rVV10": -0.7, "CCSD(T) on a cluster": -0.91, "HSE06-D3(BJ)": -0.97, "rev-vdW-DF2": -0.73, "RPBE": 0.21, "ωB97M-V on a cluster": -0.94}, {"member": "SiH₂Me₂", "note": "It lies at whichever site of one amorphous patch its own search chose, so a difference from another member can be that of their sites.", "r²SCAN+rVV10": -0.6, "CCSD(T) on a cluster": -0.69, "HSE06-D3(BJ)": -0.72, "rev-vdW-DF2": -0.62, "RPBE": 0.15, "ωB97M-V on a cluster": -0.69}, {"member": "SiH₃(NiPr₂)", "note": "Its own record lists a doubt. It lies at whichever site of one amorphous patch its own search chose, so a difference from another member can be that of their sites.", "r²SCAN+rVV10": -1.15, "CCSD(T) on a cluster": -1.18, "HSE06-D3(BJ)": -1.17, "rev-vdW-DF2": -1.14, "RPBE": 0.29, "ωB97M-V on a cluster": -1.18}, {"member": "SiH₃Me", "note": "It lies at whichever site of one amorphous patch its own search chose, so a difference from another member can be that of their sites.", "r²SCAN+rVV10": -0.49, "CCSD(T) on a cluster": -0.56, "HSE06-D3(BJ)": -0.59, "rev-vdW-DF2": -0.51, "RPBE": 0.12, "ωB97M-V on a cluster": -0.57}, {"member": "Si₂H₆", "note": "It lies at whichever site of one amorphous patch its own search chose, so a difference from another member can be that of their sites.", "r²SCAN+rVV10": -0.52, "CCSD(T) on a cluster": -0.62, "HSE06-D3(BJ)": -0.66, "rev-vdW-DF2": -0.55, "RPBE": 0.18, "ωB97M-V on a cluster": -0.63}], "agreement": {"margin": 0.03, "all methods but RPBE and ωB97M-V on a cluster and CCSD(T) on a cluster": {"on_each_member's_sign": {"agree": 10, "disagree": 0}, "on_each_pair's_order": {"agree": 41, "disagree": 0, "too_close_to_tell": 4}}, "all methods": {"on_each_member's_sign": {"agree": 0, "disagree": 10}, "on_each_pair's_order": {"agree": 9, "disagree": 19, "too_close_to_tell": 17}}, "HSE06-D3(BJ) against r²SCAN+rVV10": {"on_each_member's_sign": {"agree": 10, "disagree": 0}, "on_each_pair's_order": {"agree": 41, "disagree": 0, "too_close_to_tell": 4}, "mean_difference": -0.109, "mean_absolute_difference_as_percent_of_the_mean_size": 12.7, "mean_absolute_difference_in_changes_between_members_as_percent_of_their_mean_size": 21.0}, "rev-vdW-DF2 against r²SCAN+rVV10": {"on_each_member's_sign": {"agree": 10, "disagree": 0}, "on_each_pair's_order": {"agree": 41, "disagree": 0, "too_close_to_tell": 4}, "mean_difference": -0.001, "mean_absolute_difference_as_percent_of_the_mean_size": 2.5, "mean_absolute_difference_in_changes_between_members_as_percent_of_their_mean_size": 7.5}, "RPBE against r²SCAN+rVV10": {"on_each_member's_sign": {"agree": 0, "disagree": 10}, "on_each_pair's_order": {"agree": 10, "disagree": 17, "too_close_to_tell": 18}, "mean_difference": 1.05, "mean_absolute_difference_as_percent_of_the_mean_size": 122.1, "mean_absolute_difference_in_changes_between_members_as_percent_of_their_mean_size": 106.0}, "ωB97M-V on a cluster against r²SCAN+rVV10": {"on_each_member's_sign": {"agree": 9, "disagree": 0}, "on_each_pair's_order": {"agree": 32, "disagree": 0, "too_close_to_tell": 4}, "mean_difference": -0.0978, "mean_absolute_difference_as_percent_of_the_mean_size": 12.1, "mean_absolute_difference_in_changes_between_members_as_percent_of_their_mean_size": 18.5}, "CCSD(T) on a cluster against r²SCAN+rVV10": {"on_each_member's_sign": {"agree": 7, "disagree": 0}, "on_each_pair's_order": {"agree": 18, "disagree": 0, "too_close_to_tell": 3}, "mean_difference": -0.0986, "mean_absolute_difference_as_percent_of_the_mean_size": 14.5, "mean_absolute_difference_in_changes_between_members_as_percent_of_their_mean_size": 25.4}}}, {"quantity": "the reaction energy, in eV", "methods_and_checks": [{"for": ["SiH(NMe₂)₃", "SiHCl₃", "SiHMe₃", "SiH₂(NEt₂)₂", "SiH₂I₂", "SiH₂Me₂", "SiH₃(NiPr₂)", "SiH₃Me", "Si₂H₆"], "about": "Plane-wave PAW DFT on slabs in VASP 6.6.1, with no zero-point terms. A learned potential proposed the structures, r²SCAN+rVV10 converged them, and any other method is a single point on those. This sort of step missed our check against measurements. Against 4 measured apparent activation energies, of silanes with silica's OH and of water with Al–CH₃, with zero-point terms added, r²SCAN+rVV10 was off by 0.27 eV on average (31% of their mean size), and too low in 2. On the same structures the error was 0.26 eV (30%) in HSE06-D3(BJ), 0.28 eV (33%) in rev-vdW-DF2, 0.48 eV (56%) in RPBE. Of 5 differences over 0.3 eV between those cases, r²SCAN+rVV10 had the right sign in 3, and was off by 0.45 eV (55%) on average. One reference was measured in supercritical CO₂, and one is our slope through two measured rates. No barrier of a metal precursor, or on a nitride, was checked. As a rough test of energies, one molecule's ligand exchanges in r²SCAN+rVV10 released this share of a whole cycle's measured heat, which includes the film's condensation: 72% for Al₂O₃. These checks, and any counts of repeated searches, are from calculations in our DFT code, another code. On our DFT code's structures for 81 cases, VASP's barriers and energies differed from that code's by a mean 0.016 eV in r²SCAN+rVV10 (1.4% of their mean size), by 0.009 eV or less in HSE06-D3(BJ) and RPBE (under 1%), and by 0.031 eV in rev-vdW-DF2 (3%). In the 38 quickest of 64 cases that were repeated whole, r²SCAN+rVV10's values differed by a median 0.013 eV (1%). But three of those searches ended with another path or site, and had values up to fourfold, or 1.5 eV, apart. RPBE has no dispersion term, so can put a state that dispersion binds, as it does a large adsorbed molecule, far too high. The methods' agreement is therefore also counted without it. A value “on a cluster” is a hybrid's on the slab, corrected to the named method on a cluster that is cut from it, and so isn't independent of that hybrid's."}, {"for": ["SiH₂(NHtBu)₂"], "about": "Plane-wave PAW DFT on slabs in VASP 6.6.1, with no zero-point terms. A learned potential proposed the structures, r²SCAN+rVV10 converged them, and any other method is a single point on those. This sort of step missed our check against measurements. Against 4 measured apparent activation energies, of silanes with silica's OH and of water with Al–CH₃, with zero-point terms added, r²SCAN+rVV10 was off by 0.27 eV on average (31% of their mean size), and too low in 2. On the same structures the error was 0.26 eV (30%) in HSE06-D3(BJ), 0.28 eV (33%) in rev-vdW-DF2, 0.48 eV (56%) in RPBE. Of 5 differences over 0.3 eV between those cases, r²SCAN+rVV10 had the right sign in 3, and was off by 0.45 eV (55%) on average. One reference was measured in supercritical CO₂, and one is our slope through two measured rates. No barrier of a metal precursor, or on a nitride, was checked. As a rough test of energies, one molecule's ligand exchanges in r²SCAN+rVV10 released this share of a whole cycle's measured heat, which includes the film's condensation: 72% for Al₂O₃. These checks, and any counts of repeated searches, are from calculations in our DFT code, another code. On our DFT code's structures for 81 cases, VASP's barriers and energies differed from that code's by a mean 0.016 eV in r²SCAN+rVV10 (1.4% of their mean size), by 0.009 eV or less in HSE06-D3(BJ) and RPBE (under 1%), and by 0.031 eV in rev-vdW-DF2 (3%). In the 38 quickest of 64 cases that were repeated whole, r²SCAN+rVV10's values differed by a median 0.013 eV (1%). But three of those searches ended with another path or site, and had values up to fourfold, or 1.5 eV, apart. RPBE has no dispersion term, so can put a state that dispersion binds, as it does a large adsorbed molecule, far too high. The methods' agreement is therefore also counted without it."}], "members": [{"member": "SiH(NMe₂)₃", "note": "Its own record lists a doubt. It lies at whichever site of one amorphous patch its own search chose, so a difference from another member can be that of their sites.", "r²SCAN+rVV10": -2.14, "HSE06-D3(BJ)": -2.04, "rev-vdW-DF2": -2.04, "RPBE": -0.81}, {"member": "SiHCl₃", "note": "It lies at whichever site of one amorphous patch its own search chose, so a difference from another member can be that of their sites.", "r²SCAN+rVV10": -1.4, "HSE06-D3(BJ)": -1.39, "rev-vdW-DF2": -1.31, "RPBE": -0.61}, {"member": "SiHMe₃", "note": "Its own record lists a doubt. It lies at whichever site of one amorphous patch its own search chose, so a difference from another member can be that of their sites.", "r²SCAN+rVV10": -1.38, "CCSD(T) on a cluster": -1.44, "HSE06-D3(BJ)": -1.34, "rev-vdW-DF2": -1.32, "RPBE": -0.65, "ωB97M-V on a cluster": -1.42}, {"member": "SiH₂(NEt₂)₂", "note": "It lies at whichever site of one amorphous patch its own search chose, so a difference from another member can be that of their sites.", "r²SCAN+rVV10": -2.07, "HSE06-D3(BJ)": -2.0, "rev-vdW-DF2": -1.98, "RPBE": -0.65}, {"member": "SiH₂(NHtBu)₂", "note": "It lies at whichever site of one amorphous patch its own search chose, so a difference from another member can be that of their sites.", "r²SCAN+rVV10": -2.17, "HSE06-D3(BJ)": -2.14, "rev-vdW-DF2": -2.07, "RPBE": -0.84}, {"member": "SiH₂I₂", "note": "Its own record lists a doubt. It lies at whichever site of one amorphous patch its own search chose, so a difference from another member can be that of their sites.", "r²SCAN+rVV10": -1.4, "HSE06-D3(BJ)": -1.47, "rev-vdW-DF2": -1.36, "RPBE": -0.62}, {"member": "SiH₂Me₂", "note": "It lies at whichever site of one amorphous patch its own search chose, so a difference from another member can be that of their sites.", "r²SCAN+rVV10": -1.35, "HSE06-D3(BJ)": -1.33, "rev-vdW-DF2": -1.32, "RPBE": -0.78}, {"member": "SiH₃(NiPr₂)", "note": "Its own record lists a doubt. In RPBE another of its products lies lower. It lies at whichever site of one amorphous patch its own search chose, so a difference from another member can be that of their sites.", "r²SCAN+rVV10": -1.76, "HSE06-D3(BJ)": -1.75, "rev-vdW-DF2": -1.73, "RPBE": -0.47}, {"member": "SiH₃Me", "note": "It lies at whichever site of one amorphous patch its own search chose, so a difference from another member can be that of their sites.", "r²SCAN+rVV10": -1.19, "HSE06-D3(BJ)": -1.17, "rev-vdW-DF2": -1.17, "RPBE": -0.69}, {"member": "Si₂H₆", "note": "It lies at whichever site of one amorphous patch its own search chose, so a difference from another member can be that of their sites.", "r²SCAN+rVV10": -1.03, "HSE06-D3(BJ)": -1.08, "rev-vdW-DF2": -1.04, "RPBE": -0.48}], "agreement": {"margin": 0.03, "all methods but RPBE and CCSD(T) on a cluster and ωB97M-V on a cluster": {"on_each_member's_sign": {"agree": 10, "disagree": 0}, "on_each_pair's_order": {"agree": 39, "disagree": 0, "too_close_to_tell": 6}}, "all methods": {"on_each_member's_sign": {"agree": 10, "disagree": 0}, "on_each_pair's_order": {"agree": 24, "disagree": 13, "too_close_to_tell": 8}}, "HSE06-D3(BJ) against r²SCAN+rVV10": {"on_each_member's_sign": {"agree": 10, "disagree": 0}, "on_each_pair's_order": {"agree": 40, "disagree": 0, "too_close_to_tell": 5}, "mean_difference": 0.018, "mean_absolute_difference_as_percent_of_the_mean_size": 2.6, "mean_absolute_difference_in_changes_between_members_as_percent_of_their_mean_size": 11.9}, "rev-vdW-DF2 against r²SCAN+rVV10": {"on_each_member's_sign": {"agree": 10, "disagree": 0}, "on_each_pair's_order": {"agree": 39, "disagree": 0, "too_close_to_tell": 6}, "mean_difference": 0.055, "mean_absolute_difference_as_percent_of_the_mean_size": 3.6, "mean_absolute_difference_in_changes_between_members_as_percent_of_their_mean_size": 9.5}, "RPBE against r²SCAN+rVV10": {"on_each_member's_sign": {"agree": 10, "disagree": 0}, "on_each_pair's_order": {"agree": 24, "disagree": 12, "too_close_to_tell": 9}, "mean_difference": 0.929, "mean_absolute_difference_as_percent_of_the_mean_size": 58.5, "mean_absolute_difference_in_changes_between_members_as_percent_of_their_mean_size": 88.8}}}]}